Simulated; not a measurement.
{"series": "The ions of WO2(NH2)ₙ, in the gas", "what_changes": "the number of NH2 ligands, n", "about": "These values are gathered from the members' own records, and the series may have further members that aren't given here. A pair of members is compared in the methods that have both. The methods disagree on it if two put it in opposite orders, each by more than any stated margin, and it's otherwise too close to tell if one is within that margin. Signs are counted likewise. A percentage is null where the mean size is within the margin. Agreement between methods doesn't show that they're right.", "quantities": [{"quantity": "the vertical ionisation energy, in eV", "methods_and_checks": ["Single points in PySCF, in a triple-zeta basis with diffuse functions (quadruple zeta for CCSD(T)), on ωB97X-D3(BJ) structures, with a shared spin–orbit shift and, unless the value is vertical, zero-point energy. A member may never have been made. The check that follows covers only the members that are marked as within it. On 24 measured vertical ionisation energies of transition metals' compounds (d⁰ and d¹⁰ halides and oxides, metallocenes and two carbonyls), ωB97M-V is off by a mean of 0.22 eV (2.3%), which passes the limit of 5% that was set beforehand, as do its trends."], "members": [{"member": "WO2", "note": "In ωB97M-V, WO2 is a mixture of spins (⟨S²⟩ is 0.44, against 0.00 for a pure singlet), and no energy is corrected for that.", "ωB97M-V": 8.89, "PBE0-D3(BJ)": 8.78, "r²SCAN-D4": 8.73, "B2GP-PLYP-D3(BJ)": 8.66, "CCSD(T)": 8.68}, {"member": "WO2(NH2)", "ωB97M-V": 9.32, "PBE0-D3(BJ)": 9.29, "r²SCAN-D4": 9.24, "B2GP-PLYP-D3(BJ)": 9.02, "CCSD(T)": 9.12}, {"member": "WO2(NH2)2", "note": "In the reference determinant of B2GP-PLYP-D3(BJ), WO2(NH2)2⁺ at the neutral's structure is a mixture of spins (⟨S²⟩ is 0.91, against 0.75 for a pure doublet), which makes B2GP-PLYP-D3(BJ) less sure.", "ωB97M-V": 10.06, "PBE0-D3(BJ)": 9.78, "r²SCAN-D4": 9.57, "B2GP-PLYP-D3(BJ)": 9.92, "CCSD(T)": 9.93}], "agreement": {"margin": 0.05, "all methods": {"on_each_member's_sign": {"agree": 3, "disagree": 0}, "on_each_pair's_order": {"agree": 3, "disagree": 0}}, "PBE0-D3(BJ) against ωB97M-V": {"on_each_member's_sign": {"agree": 3, "disagree": 0}, "on_each_pair's_order": {"agree": 3, "disagree": 0}, "mean_difference": -0.14, "mean_absolute_difference_as_percent_of_the_mean_size": 1.5, "mean_absolute_difference_in_changes_between_members_as_percent_of_their_mean_size": 21.4}, "r²SCAN-D4 against ωB97M-V": {"on_each_member's_sign": {"agree": 3, "disagree": 0}, "on_each_pair's_order": {"agree": 3, "disagree": 0}, "mean_difference": -0.243, "mean_absolute_difference_as_percent_of_the_mean_size": 2.6, "mean_absolute_difference_in_changes_between_members_as_percent_of_their_mean_size": 35.0}, "B2GP-PLYP-D3(BJ) against ωB97M-V": {"on_each_member's_sign": {"agree": 3, "disagree": 0}, "on_each_pair's_order": {"agree": 3, "disagree": 0}, "mean_difference": -0.223, "mean_absolute_difference_as_percent_of_the_mean_size": 2.4, "mean_absolute_difference_in_changes_between_members_as_percent_of_their_mean_size": 13.7}, "CCSD(T) against ωB97M-V": {"on_each_member's_sign": {"agree": 3, "disagree": 0}, "on_each_pair's_order": {"agree": 3, "disagree": 0}, "mean_difference": -0.18, "mean_absolute_difference_as_percent_of_the_mean_size": 1.9, "mean_absolute_difference_in_changes_between_members_as_percent_of_their_mean_size": 6.8}}}, {"quantity": "the adiabatic ionisation energy, in eV", "methods_and_checks": ["Single points in PySCF, in a triple-zeta basis with diffuse functions (quadruple zeta for CCSD(T)), on ωB97X-D3(BJ) structures, with a shared spin–orbit shift and, unless the value is vertical, zero-point energy. A member may never have been made. Each ion has the lowest form that any start reached. Other isomers weren't searched for, and may lie lower. The check that follows covers only the members that are marked as within it. On 23 measured adiabatic ionisation energies of transition metals' compounds (small oxides, carbonyls, Cp compounds and three monofluorides), ωB97M-V is off by a mean of 0.22 eV (2.9%), which passes the limit of 5% that was set beforehand, as do its trends."], "members": [{"member": "WO2", "note": "In ωB97M-V, WO2 is a mixture of spins (⟨S²⟩ is 0.44, against 0.00 for a pure singlet), and no energy is corrected for that.", "ωB97M-V": 8.83, "PBE0-D3(BJ)": 8.71, "r²SCAN-D4": 8.69, "B2GP-PLYP-D3(BJ)": 8.59, "CCSD(T)": 8.68}, {"member": "WO2(NH2)", "ωB97M-V": 8.76, "PBE0-D3(BJ)": 8.64, "r²SCAN-D4": 8.58, "B2GP-PLYP-D3(BJ)": 8.44, "CCSD(T)": 8.58}, {"member": "WO2(NH2)2", "ωB97M-V": 9.91, "PBE0-D3(BJ)": 9.74, "r²SCAN-D4": 9.6, "B2GP-PLYP-D3(BJ)": 9.77, "CCSD(T)": 9.82}], "agreement": {"margin": 0.05, "all methods": {"on_each_member's_sign": {"agree": 3, "disagree": 0}, "on_each_pair's_order": {"agree": 3, "disagree": 0}}, "PBE0-D3(BJ) against ωB97M-V": {"on_each_member's_sign": {"agree": 3, "disagree": 0}, "on_each_pair's_order": {"agree": 3, "disagree": 0}, "mean_difference": -0.137, "mean_absolute_difference_as_percent_of_the_mean_size": 1.5, "mean_absolute_difference_in_changes_between_members_as_percent_of_their_mean_size": 4.3}, "r²SCAN-D4 against ωB97M-V": {"on_each_member's_sign": {"agree": 3, "disagree": 0}, "on_each_pair's_order": {"agree": 3, "disagree": 0}, "mean_difference": -0.21, "mean_absolute_difference_as_percent_of_the_mean_size": 2.3, "mean_absolute_difference_in_changes_between_members_as_percent_of_their_mean_size": 14.8}, "B2GP-PLYP-D3(BJ) against ωB97M-V": {"on_each_member's_sign": {"agree": 3, "disagree": 0}, "on_each_pair's_order": {"agree": 3, "disagree": 0}, "mean_difference": -0.233, "mean_absolute_difference_as_percent_of_the_mean_size": 2.5, "mean_absolute_difference_in_changes_between_members_as_percent_of_their_mean_size": 15.7}, "CCSD(T) against ωB97M-V": {"on_each_member's_sign": {"agree": 3, "disagree": 0}, "on_each_pair's_order": {"agree": 3, "disagree": 0}, "mean_difference": -0.14, "mean_absolute_difference_as_percent_of_the_mean_size": 1.5, "mean_absolute_difference_in_changes_between_members_as_percent_of_their_mean_size": 7.8}}}, {"quantity": "the adiabatic electron affinity, in eV", "methods_and_checks": ["Single points in PySCF, in a triple-zeta basis with diffuse functions (quadruple zeta for CCSD(T)), on ωB97X-D3(BJ) structures, with a shared spin–orbit shift and, unless the value is vertical, zero-point energy. A member may never have been made. Each ion has the lowest form that any start reached. Other isomers weren't searched for, and may lie lower. The check that follows covers only the members that are marked as within it. On 36 measured adiabatic electron affinities of transition metals' compounds (mostly oxides and carbonyls, with only two halides), ωB97M-V is off by a mean of 0.20 eV (9.8%), which passes the limit of 12% that was set beforehand, as do its trends."], "members": [{"member": "WO2", "note": "It's within the check. In ωB97M-V, WO2 is a mixture of spins (⟨S²⟩ is 0.44, against 0.00 for a pure singlet), and no energy is corrected for that. In the reference determinant of CCSD(T), WO2⁻ is a mixture of spins (⟨S²⟩ is 1.09, against 0.75 for a pure doublet), which makes CCSD(T) and B2GP-PLYP-D3(BJ) less sure.", "ωB97M-V": 2.18, "PBE0-D3(BJ)": 2.09, "r²SCAN-D4": 2.1, "B2GP-PLYP-D3(BJ)": 1.96, "CCSD(T)": 2.07}, {"member": "WO2(NH2)", "ωB97M-V": 1.89, "PBE0-D3(BJ)": 1.72, "r²SCAN-D4": 1.63, "B2GP-PLYP-D3(BJ)": 1.8, "CCSD(T)": 1.91}, {"member": "WO2(NH2)2", "ωB97M-V": 0.72, "PBE0-D3(BJ)": 0.58, "r²SCAN-D4": 0.5, "B2GP-PLYP-D3(BJ)": 0.48, "CCSD(T)": 0.66}], "agreement": {"margin": 0.05, "all methods": {"on_each_member's_sign": {"agree": 3, "disagree": 0}, "on_each_pair's_order": {"agree": 3, "disagree": 0}}, "PBE0-D3(BJ) against ωB97M-V": {"on_each_member's_sign": {"agree": 3, "disagree": 0}, "on_each_pair's_order": {"agree": 3, "disagree": 0}, "mean_difference": -0.133, "mean_absolute_difference_as_percent_of_the_mean_size": 8.4, "mean_absolute_difference_in_changes_between_members_as_percent_of_their_mean_size": 5.5}, "r²SCAN-D4 against ωB97M-V": {"on_each_member's_sign": {"agree": 3, "disagree": 0}, "on_each_pair's_order": {"agree": 3, "disagree": 0}, "mean_difference": -0.187, "mean_absolute_difference_as_percent_of_the_mean_size": 11.7, "mean_absolute_difference_in_changes_between_members_as_percent_of_their_mean_size": 12.3}, "B2GP-PLYP-D3(BJ) against ωB97M-V": {"on_each_member's_sign": {"agree": 3, "disagree": 0}, "on_each_pair's_order": {"agree": 3, "disagree": 0}, "mean_difference": -0.183, "mean_absolute_difference_as_percent_of_the_mean_size": 11.5, "mean_absolute_difference_in_changes_between_members_as_percent_of_their_mean_size": 10.3}, "CCSD(T) against ωB97M-V": {"on_each_member's_sign": {"agree": 3, "disagree": 0}, "on_each_pair's_order": {"agree": 3, "disagree": 0}, "mean_difference": -0.05, "mean_absolute_difference_as_percent_of_the_mean_size": 4.0, "mean_absolute_difference_in_changes_between_members_as_percent_of_their_mean_size": 8.9}}}, {"quantity": "the peak of the total cross section for ionisation by electrons, in Å²", "methods_and_checks": ["The binary-encounter-Bethe (BEB) model, on PySCF's Hartree–Fock orbitals with its threshold moved to DFT's ionisation energy, or on G₀W₀'s levels from ωB97X-D3(BJ). Both have core potentials beyond Ne. On 1 measured peak cross section of a transition metal's compound, BEB on Hartree–Fock's levels is off by 0.30 Å² (2.0%), but that is too few to judge."], "members": [{"member": "WO2", "note": "In ωB97M-V, WO2 is a mixture of spins (⟨S²⟩ is 0.44, against 0.00 for a pure singlet), and no energy is corrected for that.", "BEB on Hartree–Fock's levels": 7.25, "BEB on G₀W₀'s levels": 8.22}, {"member": "WO2(NH2)", "BEB on Hartree–Fock's levels": 8.96, "BEB on G₀W₀'s levels": 10.6}, {"member": "WO2(NH2)2", "BEB on Hartree–Fock's levels": 11.2, "BEB on G₀W₀'s levels": 13.3}], "agreement": {"BEB on G₀W₀'s levels against BEB on Hartree–Fock's levels": {"on_each_member's_sign": {"agree": 3, "disagree": 0}, "on_each_pair's_order": {"agree": 3, "disagree": 0}, "mean_difference": 1.57, "mean_absolute_difference_as_percent_of_the_mean_size": 17.2, "mean_absolute_difference_in_changes_between_members_as_percent_of_their_mean_size": 28.6}}}, {"quantity": "the mean static electronic polarisability, in Å³", "methods_and_checks": ["ωB97M-V without its VV10 term, in PySCF, with all electrons in x2c-TZVPPall and diffuse functions. The polarisability is the electronic part alone, from the dipole in small static fields. The check that follows covers only the members that are marked as within it. On 16 measured polarisabilities (of hydrides, halides, three metallocenes and OsO4), ωB97M-V is off by a mean of 0.31 Å³ (3.6%), which passes the limit of 6% that was set beforehand, as do its trends."], "members": [{"member": "WO2", "note": "In ωB97M-V, WO2 is a mixture of spins (⟨S²⟩ is 0.44, against 0.00 for a pure singlet), and no energy is corrected for that.", "ωB97M-V": 8.46}, {"member": "WO2(NH2)", "ωB97M-V": 8.07}, {"member": "WO2(NH2)2", "ωB97M-V": 9.36}]}]}